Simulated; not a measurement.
{"formula": "Cs2Pd(NO3)4", "space_group": "P2_1/c", "property": "relaxed structure and formation energy", "method": {"name": "r²SCAN", "program": "dft", "known_error": "On oxides and halides in our tests, it missed measured formation enthalpies by 0.07 eV per atom and volumes by 1% on average. Its competing phases and elements may have used any of our builds. Put on one zero, their energies agreed within 0.13 meV per atom in nine of ten, but about one magnetic run in fifty ended in another state."}, "notes": ["The hull is built from a list of measured and predicted phases of these elements, in the same method. Most of those were relaxed by a learned potential and then loosely by DFT, which in a few left the potential's cell as it was.", "In our tests the cohesive energies of 22 transition metals missed by 0.4 eV per atom on average, and a compound carries its elements' errors in proportion.", "A label such as N1 counts that element's sites, in the structure's order.", "The formation energy is relative to bcc Cs, fcc Pd (ferromagnetic in r²SCAN, unlike the real metal; the moments lower that metal by about 10 meV per Pd atom), N₂ molecules and O₂ molecules.", "Our list of phases has no other structure of this formula, so none was compared.", "In our tests on compounds of Rh, Ir, Pd, Pt or Au with oxygen or a halogen, the gap in r²SCAN was typically 30 to 50% narrower than HSE06's, which may itself be too wide."], "values": {"formation_energy_eV_per_atom": -0.729, "energy_above_hull_meV_per_atom": 0, "cohesive_energy_eV_per_atom": 3.82, "band_gap_eV": 2.43, "gap_is_direct": false, "least_direct_gap_eV": 2.44, "density_g_per_cm3": 3.1, "volume_Å3_per_atom": 17.49, "magnetic_order": "none", "dimensions_of_bonding": 3, "is_polar": false, "nearest_neighbours_Å": {"N–O": 1.22, "Pd–O": 2.01, "Cs–O": 3.11}, "neighbours": {"Cs": "10 O at 3.11 to 3.58 Å [1 more O at 3.96 Å]", "Pd": "4 O at 2.01 Å [PdO₄ square]", "N1 and N2": "3 O at 1.22 to 1.31 Å", "O1": "1 N at 1.22 Å and 1 Cs at 3.32 Å", "O2 and O3": "1 N at 1.31 Å, 1 Pd at 2.01 Å (N–O–Pd 119 to 120°) and 1 Cs at 3.11 to 3.13 Å", "O4": "1 N at 1.24 Å and 3 Cs (1 at 3.17, 1 at 3.33 and 1 at 3.58 Å)", "O5 and O6": "1 N at 1.23 Å and 2 Cs at 3.11 to 3.36 Å"}, "shortest_distances_of_other_pairs_Å": {"Cs–N": 3.69}, "lowest_mixture_of_other_formulas": [{"formula": "CsNO3", "space_group": "P3_1", "share_of_atoms": 0.526, "formation_energy_eV_per_atom": -1.072}, {"formula": "Pd(NO3)2", "space_group": "P2_1/c", "share_of_atoms": 0.474, "formation_energy_eV_per_atom": -0.309, "structure_is_from": "the Materials Project"}], "energy_above_that_mixture_meV_per_atom": -18}, "structure": {"cell": {"a": 7.938, "b": 8.356, "c": 10.271, "beta": 102.73}, "sites": [["Cs", "4e", 0.3435, 0.0748, 0.6837], ["Pd", "2a", 0, 0, 0], ["N", "4e", 0.1703, 0.0231, 0.2769], ["N", "4e", 0.3233, 0.6508, 0.4882], ["O", "4e", 0.0659, 0.5801, 0.7894], ["O", "4e", 0.1646, 0.0892, 0.1602], ["O", "4e", 0.2021, 0.5583, 0.4213], ["O", "4e", 0.2867, 0.0729, 0.3684], ["O", "4e", 0.3083, 0.7099, 0.5946], ["O", "4e", 0.4488, 0.6719, 0.4379]], "relaxed_in": "r²SCAN", "before_relaxation": {"source": "a guess, made by putting other elements into another crystal's structure, and relaxing or resizing it with learned potentials", "space_group": "P2_1/c", "cell": {"a": 8.115, "b": 8.352, "c": 10.167, "beta": 100.96}, "sites": [["Cs", "4e", 0.3461, 0.0744, 0.6786], ["Pd", "2a", 0, 0, 0], ["N", "4e", 0.1695, 0.0326, 0.2733], ["N", "4e", 0.3183, 0.6473, 0.4864], ["O", "4e", 0.0669, 0.5673, 0.7923], ["O", "4e", 0.1588, 0.0981, 0.155], ["O", "4e", 0.1997, 0.559, 0.4182], ["O", "4e", 0.2881, 0.0797, 0.3594], ["O", "4e", 0.3025, 0.702, 0.5955], ["O", "4e", 0.4418, 0.6693, 0.4348]]}}, "notes_on_the_results": {"notes": ["DFT reaches this structure both by itself and after a learned potential has taken the relaxation's first steps. No distortion of lower symmetry was looked for, except any that an order of spins or orbitals brings, so the crystal may be unstable against one.", "Through its 4 O, Pd shares corners with 4 N. Through its 3 O, each N shares a corner with 1 Pd. That count leaves out Cs.", "The relaxed crystal is itself among the listed phases, one built by analogy with a form of Rb₂PdN₄O₁₂.", "No moments survive from a start with parallel spins.", "The band gap is indirect, from Γ to a point near k = (0.38, 0, −0.42). The least direct gap lies at a point near k = (0.33, 0, −0.33). Here k is in the reciprocal axes of the conventional cell."]}, "run_times": {"relaxation_and_ground_state": ["The learned potential PET-MAD, first guess at the structure, which DFT may not use (38 atoms): 19 s on 4 vCPUs (AMD EPYC).", "r²SCAN single point, 3 runs (38 atoms): from 24 s to 91 s (both of those: 18 k-points, spin-polarised) on 16 vCPUs (Intel Xeon), summing to 2.4 min.", "r²SCAN relaxation, 2 runs (38 atoms): 16 s (12 k-points, 6 steps) and 31 s (18 k-points, 8 steps) on 16 vCPUs (Intel Xeon).", "r²SCAN single point with band energies, 2 runs (38 atoms, 18 k-points): 18 s (bands at 17 k-points) and 36 s (bands at 69 k-points) on 16 vCPUs (Intel Xeon).", "Together these used 67 vCPU-minutes."]}}